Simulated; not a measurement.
{"material": "YIr₂ on Si(001)", "family": "metallic compounds on silicon and germanium", "design": {"semiconductor": "Si", "face": "(001)", "contact": "YIr2"}, "name": "YIr₂ on Si(001)", "semiconductor": "Si", "semiconductor_face": "(001)", "contact": "YIr2", "contact_structure": "relaxed from COD 2310885", "contact_space_group": "Fd-3m", "spin": "none, so any magnetic order is left out", "terminating_element": null, "segregated_element": null, "method": "Periodic cells of alternating semiconductor and contact, each with two interfaces and its own orientation of the contact, which takes the strain. The learned potential PET-MAD chose each cell's endings and arrangement. Our DFT code then relaxed all but the semiconductor's middle in r²SCAN (PAW, 480 eV). A barrier joins r²SCAN's Fermi level to the bulk's HSE06 band edges through the electrostatic potential in that middle, with spin–orbit coupling in the valence edge. It and the interface energy are means of the cell's two interfaces. The interface energy is against the bulk semiconductor and the strained contact, whose strain energy is the learned potential's, at the chemical potentials given, which are in the middle of any range that is left free, and against the pure element for any added atoms. That with no reservoir has each cell at the potentials that favour it least, of those that the two crystals allow. A relaxation has settled once its forces are under 0.12 eV/Å and the next step promises under 0.03 eV, or once they are under 0.35 eV/Å and two steps have gained under 0.03 eV.", "check_against_measurements": {"summary": "This method failed its comparison with measurements on such contacts. Against published barriers of 12 compound contacts on Si and Ge, half of them sputtered nitrides and most with one reading, it was 0.30 eV off (root mean square). The difference between two contacts was 0.36 eV off, which is worse than the 0.26 eV of predicting none, and had the right sign in only 7 of 18 pairs that differ by 0.2 eV or more. Three of the nitrides, including the worst miss, had an amorphous layer at the interface, which the calculation lacks, but it fails without them too. SiGe and interface energies are unchecked. So these values are this method's, and aren't known to be a real contact's.", "properties": {}}, "notes": ["every interface is clean and at 0 K; the search lets the outer 3 to 4 Å of each crystal mix, which for a reactive metal can take up most or all of the contact, as that may be only 11 Å thick", "the search is short and can miss the lowest arrangement, and the barriers have no image lowering or band bending", "the k-mesh is shifted to leave out the zone's centre, so states at a band's very edge aren't sampled; a negative barrier means that the Fermi level lies in the band, and its size is rough", "VASP supplied the band edges' small steps from the k-mesh to the true extrema, and the spin–orbit shift"], "caution": "Some of these results are doubtful; see the notes after them.", "electron_barrier_eV": 0.73, "hole_barrier_eV": 0.39, "hse06_band_gap_eV": 1.12, "interface_energy_J_per_m2": -0.27, "interface_energy_with_no_reservoir_J_per_m2": -0.09, "values_are": "means over the cells", "cells_without_a_result": 0, "barrier_standard_error_eV": 0.14, "barrier_standard_error_is": "from the 0.14 eV by which such a contact's cells usually scatter", "chemical_potentials_against_the_elements_eV": {"Si": 0.0, "Y": -1.33, "Ir": -0.66}, "cells": [{"contact_face": "(100)", "contact_strains_percent": [2.0, 2.0], "area_angstrom2": 59.2, "formula": "Ir26Si72Y12", "electron_barrier_eV": 0.73, "hole_barrier_eV": 0.39, "interface_energy_J_per_m2": -0.27, "k_mesh": [4, 4, 1], "largest_force_eV_per_angstrom": 0.068, "relaxation_settled": true, "thickest_mixed_layer_angstrom": 1.9, "contact_atoms": 38, "contact_atoms_over_3.6_angstrom_from_the_semiconductors": 16, "structure_from_the_learned_potential": {"lattice_angstrom": [[7.693, 0.0, 0.0], [0.0, 7.693, 0.0], [2.504, 0.575, 35.153]], "species": ["Y", "Y", "Ir", "Ir", "Ir", "Ir", "Y", "Y", "Si", "Si", "Ir", "Si", "Ir", "Si", "Ir", "Ir", "Si", "Si", "Si", "Si", "Si", "Si", "Si", "Si", "Si", "Si", "Si", "Si", "Si", "Si", "Si", "Si", "Si", "Si", "Si", "Si", "Si", "Si", "Si", "Si", "Si", "Si", "Si", "Si", "Si", "Si", "Si", "Si", "Si", "Si", "Si", "Si", "Si", "Si", "Si", "Si", "Si", "Si", "Si", "Si", "Si", "Si", "Si", "Si", "Si", "Si", "Si", "Si", "Si", "Si", "Si", "Si", "Si", "Si", "Si", "Si", "Si", "Si", "Si", "Si", "Si", "Si", "Ir", "Ir", "Si", "Si", "Y", "Y", "Ir", "Ir", "Ir", "Ir", "Y", "Y", "Ir", "Ir", "Ir", "Ir", "Y", "Y", "Ir", "Ir", "Ir", "Ir", "Y", "Y", "Ir", "Ir", "Ir", "Ir"], "cartesian_positions_angstrom": [[7.149, 3.657, -15.09], [3.416, 7.627, -15.083], [6.116, 0.946, -14.272], [2.381, 4.758, -13.993], [4.335, 2.822, -14.024], [0.346, 6.823, -13.668], [1.555, 1.946, -12.998], [5.202, 5.562, -13.001], [0.425, 4.704, -12.568], [2.438, 6.751, -12.479], [4.229, 0.677, -12.117], [6.632, 0.307, -12.065], [6.534, 2.782, -12.029], [4.093, 3.163, -11.682], [2.504, 4.846, -11.07], [0.114, 6.436, -10.681], [0.165, 3.983, -10.321], [4.01, 6.589, -10.242], [7.54, 1.39, -10.059], [3.774, 1.312, -9.879], [6.027, 6.002, -9.082], [1.783, 5.858, -8.969], [1.802, 1.908, -8.806], [5.716, 1.845, -8.66], [5.796, 3.977, -7.645], [1.872, 3.908, -7.534], [1.931, -0.008, -7.452], [5.822, 7.634, -7.358], [3.862, 3.884, -6.204], [3.856, -0.022, -6.098], [-0.036, 3.862, -6.153], [0.046, -0.015, -6.063], [3.846, 5.77, -4.76], [3.846, 1.923, -4.76], [0.0, 5.77, -4.76], [0.0, 1.923, -4.76], [5.77, 1.923, -3.4], [5.77, 5.77, -3.4], [1.923, 1.923, -3.4], [1.923, 5.77, -3.4], [5.77, 3.846, -2.04], [5.77, 7.693, -2.04], [1.923, 3.846, -2.04], [1.923, 7.693, -2.04], [0.0, 0.0, -0.68], [0.0, 3.846, -0.68], [3.846, 0.0, -0.68], [3.846, 3.846, -0.68], [0.0, 1.923, 0.68], [0.0, 5.77, 0.68], [3.846, 1.923, 0.68], [3.846, 5.77, 0.68], [1.923, 5.77, 2.04], [1.923, 1.923, 2.04], [5.77, 5.77, 2.04], [5.77, 1.923, 2.04], [1.923, 7.693, 3.4], [1.923, 3.846, 3.4], [5.77, 7.693, 3.4], [5.77, 3.846, 3.4], [3.846, 3.846, 4.76], [3.846, 0.0, 4.76], [0.0, 3.846, 4.76], [0.0, 0.0, 4.76], [3.863, 5.768, 6.118], [3.826, 1.924, 6.135], [7.672, 5.77, 6.135], [7.709, 1.922, 6.118], [1.933, 5.789, 7.444], [5.779, 1.943, 7.444], [5.755, 5.751, 7.538], [1.908, 1.906, 7.538], [5.73, 0.053, 8.811], [1.881, 3.899, 8.814], [5.772, 3.791, 8.896], [1.926, 7.638, 8.895], [7.619, 7.515, 10.198], [3.772, 3.665, 10.198], [0.014, 3.972, 10.263], [3.864, 0.125, 10.257], [0.654, 1.959, 11.478], [4.499, 5.809, 11.482], [7.119, 5.685, 11.81], [3.275, 1.834, 11.809], [1.126, 7.147, 12.35], [4.967, 3.305, 12.351], [2.065, 4.347, 12.781], [5.906, 0.501, 12.78], [7.036, 3.225, 13.358], [3.186, 7.072, 13.377], [1.205, 1.343, 13.743], [5.05, 5.194, 13.748], [0.048, 6.148, 14.8], [3.897, 2.3, 14.803], [4.914, 7.195, 15.572], [1.071, 3.358, 15.522], [3.048, 5.277, 15.533], [6.882, 1.435, 15.49], [5.845, 4.262, 16.524], [2.063, 0.352, 16.52], [6.865, 7.208, 17.396], [2.995, 3.336, 17.405], [1.077, 5.244, 17.402], [4.933, 1.416, 17.409], [0.104, 2.367, 18.201], [3.948, 6.221, 18.42], [1.105, 7.143, 19.306], [4.903, 3.341, 19.328], [6.848, 5.294, 19.291], [3.04, 1.399, 19.313]]}, "structure_relaxed_in_r2scan": {"lattice_angstrom": [[7.693, 0.0, 0.0], [0.0, 7.693, 0.0], [2.463, 0.605, 35.16]], "species": ["Y", "Y", "Ir", "Ir", "Ir", "Ir", "Y", "Y", "Si", "Si", "Ir", "Si", "Ir", "Si", "Ir", "Ir", "Si", "Si", "Si", "Si", "Si", "Si", "Si", "Si", "Si", "Si", "Si", "Si", "Si", "Si", "Si", "Si", "Si", "Si", "Si", "Si", "Si", "Si", "Si", "Si", "Si", "Si", "Si", "Si", "Si", "Si", "Si", "Si", "Si", "Si", "Si", "Si", "Si", "Si", "Si", "Si", "Si", "Si", "Si", "Si", "Si", "Si", "Si", "Si", "Si", "Si", "Si", "Si", "Si", "Si", "Si", "Si", "Si", "Si", "Si", "Si", "Si", "Si", "Si", "Si", "Si", "Si", "Ir", "Ir", "Si", "Si", "Y", "Y", "Ir", "Ir", "Ir", "Ir", "Y", "Y", "Ir", "Ir", "Ir", "Ir", "Y", "Y", "Ir", "Ir", "Ir", "Ir", "Y", "Y", "Ir", "Ir", "Ir", "Ir"], "cartesian_positions_angstrom": [[7.181, 3.638, -15.075], [3.478, 7.629, -15.084], [6.146, 0.958, -14.279], [2.428, 4.792, -14.054], [4.321, 2.846, -14.07], [0.344, 6.86, -13.668], [1.602, 1.958, -12.99], [5.245, 5.548, -12.981], [0.504, 4.736, -12.595], [2.453, 6.734, -12.502], [4.24, 0.663, -12.134], [6.639, 0.339, -12.054], [6.58, 2.816, -12.048], [4.13, 3.135, -11.709], [2.518, 4.846, -11.082], [0.12, 6.41, -10.7], [0.188, 3.982, -10.376], [4.032, 6.609, -10.28], [7.525, 1.46, -10.065], [3.764, 1.293, -9.883], [6.028, 6.011, -9.101], [1.765, 5.838, -8.982], [1.803, 1.902, -8.8], [5.694, 1.863, -8.652], [5.786, 3.997, -7.643], [1.882, 3.905, -7.531], [1.908, -0.024, -7.454], [5.81, 7.637, -7.367], [3.859, 3.887, -6.192], [3.839, -0.026, -6.104], [-0.039, 3.863, -6.159], [0.029, -0.021, -6.057], [3.846, 5.77, -4.76], [3.846, 1.923, -4.76], [0.0, 5.77, -4.76], [0.0, 1.923, -4.76], [5.77, 1.923, -3.4], [5.77, 5.77, -3.4], [1.923, 1.923, -3.4], [1.923, 5.77, -3.4], [5.77, 3.846, -2.04], [5.77, 7.693, -2.04], [1.923, 3.846, -2.04], [1.923, 7.693, -2.04], [0.0, 0.0, -0.68], [0.0, 3.846, -0.68], [3.846, 0.0, -0.68], [3.846, 3.846, -0.68], [0.0, 1.923, 0.68], [0.0, 5.77, 0.68], [3.846, 1.923, 0.68], [3.846, 5.77, 0.68], [1.923, 5.77, 2.04], [1.923, 1.923, 2.04], [5.77, 5.77, 2.04], [5.77, 1.923, 2.04], [1.923, 7.693, 3.4], [1.923, 3.846, 3.4], [5.77, 7.693, 3.4], [5.77, 3.846, 3.4], [3.846, 3.846, 4.76], [3.846, 0.0, 4.76], [0.0, 3.846, 4.76], [0.0, 0.0, 4.76], [3.876, 5.768, 6.119], [3.824, 1.92, 6.135], [7.672, 5.766, 6.136], [7.722, 1.921, 6.118], [1.94, 5.774, 7.437], [5.785, 1.924, 7.435], [5.762, 5.741, 7.552], [1.914, 1.9, 7.55], [5.718, 0.048, 8.824], [1.873, 3.899, 8.826], [5.764, 3.763, 8.897], [1.913, 7.618, 8.895], [7.62, 7.531, 10.214], [3.777, 3.664, 10.21], [0.007, 3.98, 10.275], [3.851, 0.12, 10.275], [0.652, 1.949, 11.485], [4.534, 5.78, 11.481], [7.166, 5.716, 11.812], [3.31, 1.851, 11.814], [1.174, 7.206, 12.352], [5.0, 3.36, 12.355], [2.065, 4.355, 12.763], [5.896, 0.504, 12.762], [7.061, 3.203, 13.35], [3.217, 7.06, 13.374], [1.197, 1.372, 13.769], [5.041, 5.219, 13.778], [0.018, 6.184, 14.772], [3.867, 2.332, 14.78], [4.889, 7.219, 15.622], [1.016, 3.404, 15.565], [3.045, 5.299, 15.567], [6.872, 1.477, 15.528], [5.834, 4.291, 16.515], [2.06, 0.365, 16.493], [6.866, 7.249, 17.377], [2.999, 3.388, 17.385], [1.058, 5.3, 17.38], [4.901, 1.467, 17.382], [0.12, 2.405, 18.225], [3.928, 6.274, 18.459], [1.086, 7.163, 19.31], [4.875, 3.356, 19.32], [6.875, 5.332, 19.276], [3.042, 1.45, 19.309]]}}], "notes_on_the_results": {"notes": ["in its cell the two crystals have mixed, so the interface isn't abrupt: the barrier there is that of the mixed layer found, and not of the contact's own crystal and face, and the interface energy includes the heat of that reaction, as far as this thin cell and short search let it go", "the search could add or remove atoms at the chemical potentials given, as if from a reservoir, and the interface energy includes what that gained; had the two crystals been their only source, with pure elements left over, the same cells would give −0.09 J/m², or less if those elements reacted in turn"]}, "run_times": ["structure search with the learned potential PET-MAD, 2 runs (110 to 149 atoms): 526 to 560 s each on 16 vCPUs (AMD EPYC, Intel Xeon).", "r²SCAN relaxation in our DFT code (110 atoms): 84 s on 16 vCPUs (AMD EPYC).", "r²SCAN single point in our DFT code (110 atoms): 325 s on 16 vCPUs (AMD EPYC)."]}